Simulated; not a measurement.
{"formula": "Hf2Pt9Cu", "space_group": "P4/mmm", "property": "optical response and colour of a metal", "method": {"name": "r²SCAN", "program": "dft", "known_error": "In our tests on 21 metals, its reflectance near 633 nm missed the measured one by 4 percentage points in the median, but by 19 to 28 in copper, TiN and AuAl₂, and in an earlier test by 38 in VN."}, "notes": ["The spectrum is that of independent particles, without local fields or spin–orbit coupling. The free electrons' damping isn't calculated, but taken as 0.1 eV. The transitions between bands are smeared by 0.1 eV, and their lifetimes, which would smooth peaks and dips, are left out.", "A reflectance is a flat surface's at normal incidence, and the colour is that of its mirror reflection in daylight. They and ε are means over polarisations. The film is free-standing and has that mean ε, and the sunlight is AM1.5G. The sphere is far smaller than the wavelength, and a value for a range is a mean over photon energy.", "The lowest plasmon is taken as the first energy at which ε₁ rises through zero with an ε₂ under 2, or under 5 if that zero is sharp."], "values": {"unscreened_plasma_energy_of_free_electrons_eV": 4.09, "least_unscreened_plasma_energy_over_polarisations_eV": 3.52, "polarisation_of_plasmon_and_onset": "across c", "lowest_plasmon_eV": null, "interband_onset_eV": null, "reflectance_percent": {"450 nm": 60, "550 nm": 61, "633 nm": 61, "650 nm": 60}, "permittivity_at_633_nm": {"ε1": 9.5, "ε2": 39}, "interband_ε2": {"0.5 eV": 48, "0.75 eV": 33, "1 eV": 27, "1.25 eV": 23, "1.5 eV": 27, "2 eV": 37, "3 eV": 16, "5 eV": 10}, "colour_CIELAB": {"L*": 83, "a*": -2, "b*": 1, "C*": 2}, "sunlight_absorbed_by_an_opaque_piece_percent": 41, "daylight_through_a_10_nm_film_percent": 12, "width_of_hyperbolic_range_eV": 0.0, "absorption_of_a_small_sphere_in_water_um2_per_um3": {"400 to 700 nm": 10, "700 to 1350 nm": 4.0}, "mean_interband_ε2_from_800_to_2500_nm": 29}, "structure": {"cell": {"a": 3.973, "c": 11.812}, "sites": [["Hf", "2g", 0, 0, 0.3249], ["Pt", "1c", 0.5, 0.5, 0], ["Pt", "2e", 0, 0.5, 0.5], ["Pt", "2h", 0.5, 0.5, 0.331], ["Pt", "4i", 0, 0.5, 0.1612], ["Cu", "1a", 0, 0, 0]], "relaxed_in": "r²SCAN", "starting_structure": "a calculated one from the Alexandria database"}, "ground_state": {"method": "r²SCAN", "program": "dft", "energy_above_hull_meV_per_atom": 3, "magnetic_order": "none"}, "notes_on_the_results": {"notes": ["The free electrons' plasma energy is 4.09 eV (4.3 across c and 3.5 along c). The plasmon is given for light polarised across c, where the crystal conducts best. That polarisation's ε₁ first rises through zero at 1.00 eV, but with an ε₂ of 26 that is too damped to count as a plasmon. That polarisation has no plasmon up to 24 eV.", "Up to 8 eV, the mean ε₂ of the transitions between bands has a local peak of 38 at 2.0 eV. For light polarised across c, the ε₂ of the transitions between bands is already over 1 at 0.3 eV, the lowest energy that is looked at, so no onset is given.", "At 633 nm, depending on the polarisation, it reflects 59% across c and 63% along c, a contrast of 4 points.", "The absorption of a small sphere of it in water has no strong, clear peak between 0.5 and 5 eV, but rises to 51 μm² per μm³ by 5 eV. The sphere's plasmon needs ε₁ near −3.5 and a small ε₂.", "From 0.65 eV to 0.99 eV, ε₁ is negative for one polarisation and positive for another, and that is the widest of several such stretches. But to count as hyperbolic it has to be larger in size than ε₂ in both, and no such range is 0.05 eV wide. Within that stretch it comes nearest at 0.79 eV, where ε is −16 + 32i across c and 11 + 41i along c."]}, "run_times": {"this_property": ["r²SCAN single point with independent-particle optics (12 atoms, 324 k-points, 162-point k-mesh for the optics, 230 bands, k·p interpolation between the k-points): 3.8 min on 4 vCPUs (Intel Xeon)."]}}